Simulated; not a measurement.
{"formula": "Rb2Cr2US6", "space_group": "C2/m", "property": "magnetic ground state among collinear orders", "method": {"name": "r²SCAN+rVV10", "program": "dft", "known_error": "On compounds of Ce, Yb and the actinides in our tests, it told rightly whether a magnet has a net moment or is an antiferromagnet in 29 of 41, and gave moments to 30 of 43 that have no magnetic order. Its competing phases and elements may have used any of our builds. Put on one zero, their energies agreed within 0.13 meV per atom in nine of ten, but about one magnetic run in fifty ended in another state."}, "notes": ["The moments are spins alone, and a site's is that within a sphere whose radius is about 0.4 of its atom's shortest bond.", "A label such as S1 counts that element's sites, in the structure's order.", "The values with spin–orbit coupling rest on a further run, with no atom moved and the spins started along c. All the others leave it out. A small change in an actinide's spin doesn't show that the coupling matters little.", "A partly filled 5f shell has several states in r²SCAN, and a calculation can end in one that is up to 0.1 eV per atom above the lowest, with another gap and another ranking of the magnetic orders.", "The moments on uranium are the spins alone, without the orbital moment, which opposes the spin and is usually as large or larger. The real moments on uranium, and their order, may be quite different, or they may vanish.", "r²SCAN puts the filled 5f levels of uranium too high and the empty ones too low, so the real gap may be much wider than r²SCAN's.", "The ground state's two gaps alone don't show whether spin–orbit coupling has inverted the bands."], "caution": "Some of these results are doubtful; see the notes after them.", "structure": {"cell": {"a": 6.288, "b": 11.134, "c": 8.019, "beta": 104.55}, "sites": [["Rb", "4g", 0, 0.1612, 0], ["Cr", "4h", 0, 0.3335, 0.5], ["U", "2c", 0, 0, 0.5], ["S", "4i", 0.3066, 0, 0.3204], ["S", "8j", 0.2353, 0.1808, 0.6767]], "relaxed_in": "r²SCAN+rVV10", "starting_structure": "a calculated one from the Alexandria database"}, "values": {"magnetic_order": "ferromagnetic", "kind_of_order_is_decided_in_this_method": false, "net_moment_μB_per_formula_unit": 8.0, "magnetisation_T": 0.34, "site_moments_μB": {"Cr": 2.83, "U": 1.89, "S1": -0.08, "S2": -0.07}, "with_spin_orbit": {"sizes_of_spin_moments_μB": {"Cr": 2.83, "U": 1.74}, "net_spin_moment_μB_per_formula_unit": 7.88}, "without_it_on_the_same_k_points": {"sizes_of_spin_moments_μB": {"Cr": 2.83, "U": 1.89}, "net_spin_moment_μB_per_formula_unit": 8.0}, "list_of_orders": [{"order": "parallel spins", "energy_meV_per_magnetic_atom": 0}, {"order": "spins opposed in none of the Cr–U pairs at 3.65 Å, none of the Cr–Cr pairs at 3.65 Å and half at 8.02 Å", "energy_meV_per_magnetic_atom": 0.0}, {"order": "spins opposed in none of the Cr–U pairs at 3.65 Å, none of the Cr–Cr pairs at 3.65 Å and all at 8.02 Å", "energy_meV_per_magnetic_atom": 0.0}, {"order": "spins opposed in all of the Cr–U pairs at 3.65 Å, all of the Cr–Cr pairs at 3.65 Å and all at 8.02 Å", "energy_meV_per_magnetic_atom": 41}, {"order": "Cr opposed to U (spins opposed in all of the Cr–U pairs at 3.65 Å, none of the Cr–Cr pairs at 3.65 Å and none at 8.02 Å)", "energy_meV_per_magnetic_atom": 61}]}, "ground_state": {"method": "r²SCAN+rVV10", "program": "dft", "energy_above_hull_meV_per_atom": 25}, "notes_on_the_results": {"notes": ["By their coarse meshes of k-points, the list's energies can be several meV off.", "The magnetic order is undecided, since the lowest states are too close to rank with confidence. One of them has opposed spins and no net moment, and the values are for another.", "This is the lowest state found from 17 collinear starts. The list's distances and energies, per Cr or U atom, are from rougher runs with fewer k-points, on the structure relaxed from parallel spins. With the full k-points, and relaxed only where that promised a gain, the best other state (spins opposed in none of the Cr–U pairs at 3.65 Å, none of Cr–Cr at 3.65 Å and all at 8.02 Å) lies within 0.1 meV per Cr or U atom of it. An order that turns over less often, as with two layers up and two down, or unevenly, as with one spin in four, lies closer to parallel spins, at 0.0 meV per Cr or U atom with the full k-points, but isn't counted as the best other state. The list leaves out further states, from +15.4 up."]}}